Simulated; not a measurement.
{"formula": "CaCu3Ti4O12", "space_group": "Im-3", "property": "surface energy and band edges", "of": {"face": "(2 1 1)", "terminations": ["O, with O at 0.26 Å and Cu2Ti2O2 at 0.48 Å beneath it as cut", "O, with O at 0.27 Å and O at 0.49 Å beneath it as cut"]}, "method": {"name": "r²SCAN on a slab", "program": "dft"}, "notes": ["The cut breaks 12.0 Ti–O (1.96 Å), 7.5 Ca–O (2.60 Å) and 4.5 Cu–O (1.96 Å) bonds per nm², besides 7.5 Cu–O (2.79 Å) contacts, for the two new faces together.", "The slab's two sides differ, so its energy and stress are their means, and any pair of numbers is in the order of the terminations.", "The slab is bare and stoichiometric. A learned potential (PET-OMat) chose its cut.", "The remaining notes are on the crystal's structure and ground state.", "r²SCAN can choose the wrong magnetic order, or give one to a crystal that really has none."], "caution": "Some of these results are doubtful; see the notes after them.", "values": {"mean_surface_energy_J_per_m2": null, "ionisation_energy_eV": null, "electron_affinity_eV": null}, "structure": {"cell": {"a": 7.387}, "sites": [["Ca", "2a", 0, 0, 0], ["Cu", "6b", 0, 0.5, 0.5], ["Ti", "8c", 0.25, 0.25, 0.25], ["O", "24g", 0, 0.1777, 0.3032]], "relaxed_in": "r²SCAN", "starting_structure": "a measured one from the Crystallography Open Database", "slab": {"atoms": 240, "thickness_A": 18.1, "surface_cell": {"a": 10.45, "b": 12.79, "gamma": 90.0}}}, "ground_state": {"method": "r²SCAN", "program": "dft", "energy_above_hull_meV_per_atom": 11, "magnetic_order": "antiferromagnetic"}, "notes_on_the_results": {"notes": ["As cut, the slab has an electric field inside, from a polar cut or from charge that passes between its sides, and it wasn't relaxed. Another termination of this face needn't have one. Such a field tilts a slab's levels, and makes its energy depend on its thickness. So its figures are unreliable, and none is given as a value.", "The remaining notes are on the crystal's structure and ground state.", "Without a U, the gap in r²SCAN of a compound with moments on an open d shell can be several times too narrow."], "on_the_method": {"known_error": "None applies, since it gives no value."}}, "run_times": {"this_property": ["The learned potential PET-OMat, first guess at the structure, which DFT may not use (40 atoms): 13 s on 4 vCPUs (Intel Xeon).", "The learned potential PET-OMat, screening and relaxations of candidate slabs, 6 runs: from 10 s (at most 96 atoms) to 6.6 min (at most 200 atoms, 1 face) on 16 vCPUs, summing to 17 min.", "r²SCAN single point, 14 runs (spin-polarised): from 73 s (80 atoms, 6 k-points, cell with vacuum) to 22 min (240 atoms, 4 k-points, cell with vacuum) on 16 vCPUs (AMD EPYC), summing to 1.7 h.", "r²SCAN single point, 4 runs (40 atoms, spin-polarised): from 45 s (33 k-points) to 72 s (32 k-points) on 4 vCPUs (AMD EPYC), summing to 3.7 min.", "r²SCAN single point, 4 runs (spin-polarised, cell with vacuum): from 37 min (240 atoms, 30 k-points) to 85 min (320 atoms, 24 k-points) on 32 vCPUs (Intel Xeon), summing to 3.5 h.", "r²SCAN single point, 3 runs (40 atoms, spin-polarised): from 2.9 min (108 k-points) to 7.0 min (576 k-points) on 4 vCPUs (Intel Xeon), summing to 14 min.", "r²SCAN relaxation in a fixed cell, 3 runs (spin-polarised, cell with vacuum): from 1.9 min (80 atoms, 6 k-points, 6 steps) to 8.9 min (160 atoms, 4 k-points, 8 steps) on 16 vCPUs (AMD EPYC), summing to 14 min.", "r²SCAN relaxation in a fixed cell, 2 runs (240 atoms, spin-polarised, cell with vacuum, 8 steps): 13 min (6 k-points) and 29 min (12 k-points) on 32 vCPUs (AMD EPYC).", "r²SCAN single point with band energies (120 atoms, 12 k-points, bands at 14 k-points, spin-polarised, cell with vacuum): 5.0 min on 16 vCPUs (AMD EPYC).", "r²SCAN single point with band energies (40 atoms, 3×3×3 k-mesh, bands at 1 k-point, spin-polarised): 26 s on 4 vCPUs (AMD EPYC).", "r²SCAN single point with band energies (240 atoms, 30 k-points, bands at 14 k-points, spin-polarised, cell with vacuum): 72 min on 32 vCPUs (Intel Xeon).", "HSE06 single point with band energies (40 atoms, 3×3×3 k-mesh, bands at 3 k-points, spin-polarised): 43 s on 32 vCPUs (AMD EPYC).", "HSE06 single point (80 atoms, 6 k-points, spin-polarised, cell with vacuum): 12 min on 16 vCPUs (AMD EPYC).", "Together these used 215 vCPU-hours.", "These runs were for 6 cuts of its faces together."]}}